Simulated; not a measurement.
{"formula": "Cm2CF2", "space_group": "P-3m1", "property": "refractive index and optical absorption", "method": {"name": "r²SCAN by independent particles, moved to HSE06's gap, without excitons, local fields, phonons or spin–orbit coupling", "program": "dft", "known_error": "We have no test on magnets, and in our tests on 54 other crystals with direct gaps over 1.2 eV, it missed the refractive index measured below the gap by 3% on average."}, "notes": ["In a magnet one shift for all transitions is crude, and those within an ion's own shell, which colour many such crystals, are missing. If p, d or f levels of Cm form a band edge, spin–orbit coupling mixes them, which can brighten a weak or forbidden transition, though not one that parity forbids, and can shrink the spread between polarisations. r²SCAN misplaces the f levels of Cm, so the transitions from or to them are unreliable.", "Spin–orbit coupling, which is left out, narrows the band gap by an estimated 0.12 eV, and may move the onsets by as much.", "The onsets share the error of HSE06's gap. We have no test on such magnets, and in our tests on four magnetic dioxides of actinides HSE06 missed the measured gap by 0.3 eV on average.", "The remaining notes are on the crystal's structure and ground state.", "Nearly all the compounds of Cm from which the hull is built are copies of like elements' compounds, so a missing competing phase is likelier than usual.", "The gap in r²SCAN is typically 20 to 30% too narrow, by our tests.", "With spin–orbit coupling a gap in r²SCAN is usually too narrow, so it needn't be nearer the real one than the gap without.", "r²SCAN can choose the wrong magnetic order, or give one to a crystal that really has none."], "caution": "Some of these results are doubtful; see the notes after them.", "structure": {"cell": {"a": 3.788, "c": 6.557}, "sites": [["Cm", "2d", "1/3", "2/3", 0.2129], ["C", "1a", 0, 0, 0], ["F", "2d", "1/3", "2/3", 0.6116]], "relaxed_in": "r²SCAN", "starting_structure": "a guess, made by putting other elements into another crystal's structure, with its cell estimated from like compounds, by learned potentials and a fit to DFT's volumes"}, "values": {"refractive_index_at_long_wavelengths": 2.7, "electronic_permittivity": 7.28, "refractive_index_at_589_nm": 3.35, "refractive_index_at_589_nm_by_polarisation": {"across c": 3.56, "along c": 2.9}, "birefringence_at_long_wavelengths": 0.276, "birefringence_at_589_nm": 0.674, "abbe_number": null, "onset_of_direct_absorption_at_1_per_μm_eV": 1.75, "onset_above_band_gap_eV": 0.06, "onset_of_direct_absorption_at_10_per_μm_eV": 1.98, "direct_absorption_at_589_nm_per_μm": 14, "efficiency_of_an_ideal_solar_cell_0.5_μm_thick_by_direct_absorption_percent": 26.4}, "ground_state": {"method": "r²SCAN", "program": "dft", "energy_above_hull_meV_per_atom": 0, "magnetic_order": "antiferromagnetic"}, "notes_on_the_results": {"notes": ["Every transition is moved up by 0.51 eV, which makes the least direct gap 1.75 eV, as in HSE06. The band gap in HSE06 is 1.69 eV, and without phonons nothing is absorbed between the two.", "The transition across r²SCAN's least direct gap is weak: its Kane energy 2|p|²/m is 0.88 eV, as a mean over polarisations (1.3 across c and 0.00 along c). The first transition at that point whose mean Kane energy is 1 eV or more lies 1.63 eV higher.", "Some polarisation reaches 1 per μm at 1.75 eV, and at 1.92 eV all of them do, a spread of 0.17 eV. By axis, it is first reached at 1.75 eV across c and 1.92 eV along c.", "Up to 9 eV, the mean ε₂, smoothed by 0.1 eV, has peaks of 6.2 at 2.4 eV, 7.0 at 3.5 eV and 4.0 at 5.4 eV.", "Light of 589 nm lies above the direct gap, so the index there is the real part of a complex one, which we haven't tested and which can change fast with the wavelength. The mean index doesn't rise from 656 nm to 486, where it is 3.44 and 2.84, so it has no Abbe number.", "Sunlight (AM1.5G) offers 22.8 mA/cm² above the band gap of 1.69 eV, of which a film 500 nm thick on a mirror, with no reflection at its front, absorbs 20.7 by direct transitions. With only the radiative loss of a perfect absorber with that gap, a film's efficiency would be 26.4%.", "The order of its spins splits polarisations that the given structure makes alike, so the spread of the onsets is unsure, and the birefringence may owe something to that order."]}, "run_times": {"this_property": ["HSE06 single point with band energies (10 atoms, 48 k-points, bands at 7 k-points, spin-polarised): 3.6 min on 16 vCPUs (Intel Xeon).", "r²SCAN single point with independent-particle optics, 2 runs (10 atoms, 288 k-points, spin-polarised): 42 s (1 k-point for the optics, 62 empty bands) and 6.7 min (82 empty bands, k·p interpolation between the k-points) on 16 vCPUs (Intel Xeon).", "Together these used 2.9 vCPU-hours."]}}